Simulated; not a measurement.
{"title": "Dissociative adsorption, on bare Ru(0001): RuCp₂ dissociates at a C–H bond of a ring", "sort": "dissociative adsorption", "process": "Steps of this sort occur in chemical vapour and atomic layer deposition. These molecules and this surface are one of many combinations that were calculated for comparison, and need not be a working process.", "equation": "RuCp₂ → C₁₀H₉Ru* + H*", "notation": "A star marks what is bound to the surface. Cp is cyclopentadienyl.", "surface": "bare Ru(0001)", "molecules": ["RuCp₂, bis(cyclopentadienyl)ruthenium"], "series": [{"series": "on several surfaces: RuCp₂ dissociates at a C–H bond of a ring", "what_changes": "the surface", "here": "bare Ru(0001)"}], "method": {"slab": "The slab was cut from the bulk crystal, with 4 atomic layers. The lowest 2 are held at the bulk's places. The cell has r²SCAN+rVV10's own lattice constants. For this record DFT relaxed all but the 32 held atoms of the slab's 64 (Ru₆₄), in a periodic cell of 10.79 by 10.79 Å at 120° (1.01 nm²) that is 25 Å high.", "dft": "Plane-wave PAW DFT in our DFT code, with a cutoff of 510 eV (around which the plane waves fade out), a 3×3 mesh of k-points shifted from Γ by 0.5 and 0.5 of a step, Gaussian smearing of 0.2 eV and a dipole correction. Each gas is one molecule in a box, at the same cutoff. Structures were converged on r²SCAN+rVV10's own forces, to 0.03 eV/Å unless a doubt says otherwise, by our optimiser, in which a learned potential only chooses the next point. Each energy is then a single point with a search for lower electronic states, magnetic ones included. The values in rev-vdW-DF2 and RPBE are such single points on r²SCAN+rVV10's structures, and not those methods' own minima or saddles. RPBE has no dispersion term, so can put a state that dispersion binds, as it does a large adsorbed molecule, far too high.", "search": "Paths were searched with the potential PET-MAD (PET-MAD-S 1.6, learned from r²SCAN without spin), with D3(BJ) added. From 3 choices of reacting atoms it relaxed 224 poses with the bonds half made, tried to climb from 32 of them to saddles, and drove the bonds from 20 other starts, and found 46 paths, repeats included. The choices were of these sorts: over one Ru atom; with the molecule's H brought to a Ru atom bonded to nine Ru, and its C to a Ru atom bonded to nine Ru. A second learned potential made 171 further searches for saddles and relaxed 200 poses of the adsorbed gas. 9 of the lowest paths were then tried in DFT. The record gives one that runs downhill from the gas if there is one, and otherwise the lowest, preferring those without side reactions. Each saddle has a negative curvature in DFT, and was followed down on both sides. A lower path, or another reaction altogether, may exist. Any barrier between the gas and the path's start wasn't searched for in DFT.", "zero_point_terms": "They are harmonic, from the vibrations of 9 atoms at and around the reacting bonds, with all the others held. Each is for r²SCAN+rVV10's own states, and needn't suit a method whose value is between others. None is given for a value whose free molecule isn't wholly among those atoms.", "warnings": "The optimiser's points go through the program's interface for dynamics, which can warn of a trajectory's energy whenever the search jumps to an unrelated structure. A real change of electronic state at a given structure shows against its single point, and is then listed as a doubt."}, "known_errors": ["This sort of step missed our check against measurements. Against 10 barriers from the gas to the dissociation of H₂, CH₄ and NH₃ on elemental metals, derived from experiments, r²SCAN+rVV10 was off by 0.34 eV on average (55% of their mean size), and too low in 9. Of 24 differences over 0.3 eV between those cases, r²SCAN+rVV10 had the right sign in 24, and was off by 0.26 eV (35%) on average. Most of the references are for a rigid face, where ours relaxes. That of H₂ on Ru is on the way in from the gas, where ours is a later saddle. No precursor was checked.", "In 97 random steps of this kind, searched with one potential, a second search with twice the tries found a path more than 0.1 eV lower, or one with no barrier, in 16, where barriers averaged 0.9 eV. Three slower ones hadn't ended, and neither search can find a mechanism that wasn't among its routes.", "On our structures, mostly of non-metals, VASP's single points repeated 133 of r²SCAN+rVV10's barriers to 0.008 eV on average (1% of their mean size), and 159 reaction energies to 0.012 eV (1%). A finer k-mesh moved such values by under 0.01 eV on average (under 1%), and by 0.17 eV at most.", "Energies are electronic ones, extrapolated to no smearing, with no zero-point, thermal or entropy terms and no spin–orbit coupling. They hold for this slab and coverage, and the slab's size wasn't varied for this case."], "reacting_bonds": {"site_and_mechanism": "with the molecule's H brought to a Ru atom bonded to nine Ru, and its C to a Ru atom bonded to nine Ru", "bonds_to_break": ["H71–C66"], "pairs_that_the_search_drew_together": ["H71–Ru51", "C66–Ru56"]}, "outcome": "One saddle was found on the path.", "values": [{"quantity": "barrier", "definition": "The energy of the saddle less that of the adsorbed complex. The path itself starts 0.07 eV above the latter, and no barrier between those two was calculated.", "eV": {"r²SCAN+rVV10": 0.21, "rev-vdW-DF2": 0.2, "RPBE": 0.17}, "agreement": "The slab's 2 methods with dispersion span 0.01 eV, or 5% of r²SCAN+rVV10's value.", "zero_point_term_to_add_eV": {"r²SCAN+rVV10": -0.18}}, {"quantity": "saddle's energy from the gas", "definition": "The energy of the saddle less that of the reactants apart. It's negative where the saddle lies below the gas's level.", "eV": {"r²SCAN+rVV10": -1.1, "rev-vdW-DF2": -0.79, "RPBE": 0.82}, "agreement": "The slab's 2 methods with dispersion agree on the sign, and span 0.31 eV, or 28% of r²SCAN+rVV10's value. RPBE, without dispersion, has the opposite sign to r²SCAN+rVV10."}, {"quantity": "reverse barrier", "definition": "The energy of the saddle less that of the path's end.", "eV": {"r²SCAN+rVV10": 0.87, "rev-vdW-DF2": 0.82, "RPBE": 0.76}, "agreement": "The slab's 2 methods with dispersion span 0.05 eV, or 6% of r²SCAN+rVV10's value.", "zero_point_term_to_add_eV": {"r²SCAN+rVV10": -0.03}}, {"quantity": "largest rise", "definition": "Each method's own largest rise from one state to a later one, between the reactants and the products, among the states that it calculated. In r²SCAN+rVV10 it's from the adsorbed complex to the saddle.", "eV": {"r²SCAN+rVV10": 0.21, "rev-vdW-DF2": 0.2, "RPBE": 0.82}, "agreement": "The slab's 2 methods with dispersion span 0.01 eV, or 5% of r²SCAN+rVV10's value.", "zero_point_term_to_add_eV": {"r²SCAN+rVV10": -0.18}}, {"quantity": "adsorption energy", "definition": "The energy of the adsorbed complex less that of the reactants apart. It's negative where the gas binds, before it reacts. Only places near the reacting sites were searched.", "eV": {"r²SCAN+rVV10": -1.31, "rev-vdW-DF2": -0.99, "RPBE": 0.64}, "agreement": "The slab's 2 methods with dispersion agree on the sign, and span 0.32 eV, or 24% of r²SCAN+rVV10's value. RPBE, without dispersion, has the opposite sign to r²SCAN+rVV10."}, {"quantity": "reaction energy", "definition": "The energy of the path's end less that of the reactants apart. It's negative where the step releases energy. The product is the minimum in which this path ends, and may not be the lowest.", "eV": {"r²SCAN+rVV10": -1.98, "rev-vdW-DF2": -1.61, "RPBE": 0.06}, "agreement": "The slab's 2 methods with dispersion agree on the sign, and span 0.37 eV, or 19% of r²SCAN+rVV10's value. RPBE, without dispersion, has the opposite sign to r²SCAN+rVV10."}], "rate_constants": {"about": "log₁₀ of rates in s⁻¹ over one saddle at one site, by harmonic transition-state theory. Each takes its method's energies, and r²SCAN+rVV10's quantum vibrations of the atoms that the zero-point terms cover, with those under 50 cm⁻¹ raised to that. The spread is that of the methods with dispersion. It isn't the whole error, since tunnelling, other paths, anharmonic motion and the other atoms' entropy are left out. None is given where a barrier is too low for the theory, or from a molecule that the method binds by under 3kT. They haven't been checked against measurements, and aren't rates of growth or etching.", "tables": [{"of": "Backwards from the path's end over the saddle.", "rates": [{"celsius": 100, "log10_per_second": {"r²SCAN+rVV10": 1.6, "rev-vdW-DF2": 2.3, "RPBE": 3.1}, "spread_in_decades": 0.7}, {"celsius": 200, "log10_per_second": {"r²SCAN+rVV10": 4.1, "rev-vdW-DF2": 4.6, "RPBE": 5.3}, "spread_in_decades": 0.5}, {"celsius": 300, "log10_per_second": {"r²SCAN+rVV10": 5.7, "rev-vdW-DF2": 6.1, "RPBE": 6.7}, "spread_in_decades": 0.4}, {"celsius": 400, "log10_per_second": {"r²SCAN+rVV10": 6.8, "rev-vdW-DF2": 7.2, "RPBE": 7.7}, "spread_in_decades": 0.4}]}]}, "notes": ["A separate search over sites and conformers found no product of this equation alone that lies more than 0.05 eV below this path's."], "states": {"about": "All of these are r²SCAN+rVV10's, unless a key names another method. An atom's number is its place in the cell, and a bonded neighbour is any atom within about 1.3 times the sum of the covalent radii, which at a saddle can be a mere contact. Energies count from the surface before the step, with any arriving gas far away. An imaginary wavenumber is from DFT's curvature along a direction that the optimiser's model gave, so its size is a lower limit. Stiff vibrations are the harmonic ones above 1300 cm⁻¹, of the atoms around the reacting bonds alone. Where a molecule has no bound empty level, its LUMO is a state of its box. A d band's centre is taken from 10 eV below the Fermi level to 5 eV above. The dipole is the whole cell's, and is positive where its positive end is on top.", "in_order": [{"state": "the surface before the step", "is": "a minimum", "bonded_neighbours_Å": {"Ru51": "9 Ru at 2.57 to 2.70", "Ru56": "9 Ru at 2.57 to 2.70"}, "bader_charges_e": {"Ru51": -0.06, "Ru56": -0.06}, "work_function_eV": 5.15, "d_band_centres_from_the_fermi_level_eV": {"Ru51": -1.65, "Ru56": -1.65}, "dipole_e_Å": 0.02}, {"state": "the arriving gas", "is": "a molecule of RuC₁₀H₁₀", "lengths_Å": {"H71–C66": 1.08}, "stiff_vibrations_per_cm": [1384, 1390, 3217, 3227, 3236], "bonded_neighbours_Å": {"C66": "H71 1.08, C67 1.43, C70 1.43, Ru65 2.18", "H71": "C66 1.08"}, "bader_charges_e": {"C66": -0.11, "H71": 0.04}, "homo_lumo_gap_eV": {"r²SCAN+rVV10": 4.28}}, {"state": "the adsorbed complex", "is": "a minimum off the path, the lowest that was found with the gas whole, which may lie at another site", "energy_eV": -1.31, "lengths_Å": {"H71–C66": 1.08, "C70–Ru52": 2.38, "C67–Ru56": 2.39}, "stiff_vibrations_per_cm": [1320, 3144, 3191, 3192], "bonded_neighbours_Å": {"Ru52": "C70 2.38, 9 Ru at 2.58 to 2.74", "Ru56": "C67 2.39, 9 Ru at 2.58 to 2.74", "C66": "H71 1.08, C67 1.46, C70 1.46, Ru65 2.22", "C67": "H72 1.08, C66 1.46, C68 1.46, Ru65 2.19, Ru56 2.39", "C70": "H75 1.08, C66 1.46, C69 1.46, Ru65 2.19, Ru52 2.38", "H71": "C66 1.08"}, "bader_charges_e": {"Ru52": 0.04, "Ru56": 0.04, "C66": -0.17, "C67": -0.21, "C70": -0.21, "H71": 0.09, "sum over the atoms from the gas": 0.01}, "work_function_eV": 3.4, "dipole_e_Å": 0.98, "other_bonds_since_the_reactants": "Ru52–C70 and Ru56–C67 formed"}, {"state": "the path's start", "is": "a minimum", "energy_eV": -1.24, "lengths_Å": {"H71–C66": 1.13, "H71–Ru51": 3.55, "C66–Ru56": 2.4}, "other_bonds_since_the_reactants": "Ru56–H71, Ru57–C70 and Ru60–C67 formed"}, {"state": "the saddle", "is": "a saddle", "energy_eV": -1.1, "lengths_Å": {"H71–C66": 1.48, "H71–Ru51": 3.08, "C66–Ru56": 2.08}, "imaginary_wavenumber_per_cm": 776, "stiff_vibrations_per_cm": [1758, 3149, 3151], "bonded_neighbours_Å": {"Ru51": "9 Ru at 2.56 to 2.73", "Ru56": "H71 1.68, C66 2.08, 9 Ru at 2.65 to 2.74", "C66": "C67 1.49, C70 1.49, Ru56 2.08, Ru65 2.23, Ru57 2.44, Ru60 2.45", "H71": "Ru56 1.68"}, "bader_charges_e": {"Ru51": -0.06, "Ru56": 0.05, "C66": -0.32, "H71": 0.01, "sum over the atoms from the gas": -0.17}, "work_function_eV": 3.67, "dipole_e_Å": 0.83, "other_bonds_since_the_reactants": "Ru57–C66, Ru57–C70, Ru60–C66 and Ru60–C67 formed"}, {"state": "the path's end", "is": "a minimum", "energy_eV": -1.98, "lengths_Å": {"H71–C66": 2.98, "H71–Ru51": 1.89, "C66–Ru56": 2.07}, "stiff_vibrations_per_cm": [3134, 3135], "bonded_neighbours_Å": {"Ru51": "H71 1.89, 9 Ru at 2.58 to 2.73", "Ru56": "H71 1.87, C66 2.07, 9 Ru at 2.66 to 2.74", "C66": "C67 1.50, C70 1.50, Ru56 2.07, Ru65 2.16, Ru57 2.37, Ru60 2.38", "H71": "Ru56 1.87, Ru51 1.89, Ru52 1.90"}, "bader_charges_e": {"Ru51": 0.01, "Ru56": 0.2, "C66": -0.39, "H71": -0.28, "sum over the atoms from the gas": -0.57}, "work_function_eV": 3.86, "dipole_e_Å": 0.73, "other_bonds_since_the_reactants": "Ru52–H71, Ru56–H71, Ru57–C66, Ru57–C70, Ru60–C66 and Ru60–C67 formed"}]}, "structures": {"about": "Positions in Å of the reacting groups and the atoms that hold them, with the vacuum along +z. The slab is periodic in its plane, so two bonded atoms may be printed a cell apart. The minima and saddles are r²SCAN+rVV10's.", "the path's start": "Ru51 -1.36 5.44 12.31; Ru52 -2.71 7.79 12.31; Ru56 -0.02 7.78 12.34; Ru57 1.34 10.13 12.33; Ru60 2.70 7.78 12.32; Ru65 1.52 8.67 16.50; C66 1.17 8.48 14.30; C67 2.44 7.85 14.70; C68 3.30 8.87 15.25; C69 2.59 10.10 15.25; C70 1.28 9.89 14.70; H71 0.19 7.92 14.31; H72 2.63 6.78 14.73; H73 4.32 8.72 15.56; H74 2.98 11.06 15.57; H75 0.46 10.60 14.74; C76 1.09 7.12 17.97; C77 -0.12 7.82 17.67; C78 0.06 9.19 18.03; C79 1.38 9.34 18.56; C80 2.02 8.06 18.52; H81 1.27 6.07 17.79; H82 -1.01 7.40 17.22; H83 -0.66 9.98 17.91; H84 1.82 10.25 18.92; H85 3.02 7.83 18.84", "the saddle": "Ru51 -1.36 5.43 12.31; Ru52 -2.72 7.79 12.31; Ru56 -0.03 7.77 12.41; Ru57 1.35 10.13 12.33; Ru60 2.70 7.79 12.33; Ru65 0.85 8.28 16.26; C66 1.08 8.41 14.05; C67 2.24 7.72 14.68; C68 2.89 8.64 15.57; C69 2.19 9.87 15.58; C70 1.07 9.76 14.68; H71 -0.20 7.68 14.07; H72 2.43 6.66 14.63; H73 3.79 8.41 16.13; H74 2.46 10.75 16.13; H75 0.25 10.47 14.64; C76 -0.29 6.60 17.05; C77 -1.17 7.71 16.87; C78 -0.71 8.78 17.69; C79 0.45 8.33 18.40; C80 0.71 6.98 18.00; H81 -0.36 5.65 16.54; H82 -2.01 7.74 16.19; H83 -1.16 9.76 17.77; H84 1.03 8.90 19.10; H85 1.52 6.35 18.35", "the path's end": "Ru51 -1.35 5.44 12.32; Ru52 -2.72 7.79 12.32; Ru56 0.01 7.80 12.41; Ru57 1.35 10.13 12.33; Ru60 2.70 7.79 12.33; Ru65 0.71 8.21 16.10; C66 1.15 8.47 14.00; C67 2.28 7.76 14.68; C68 2.84 8.61 15.69; C69 2.13 9.84 15.69; C70 1.12 9.80 14.68; H71 -1.37 6.99 13.39; H72 2.50 6.70 14.61; H73 3.66 8.35 16.34; H74 2.32 10.68 16.35; H75 0.32 10.53 14.61; C76 -0.53 6.50 16.60; C77 -1.37 7.64 16.42; C78 -1.00 8.62 17.39; C79 0.07 8.08 18.18; C80 0.35 6.77 17.69; H81 -0.55 5.60 15.99; H82 -2.12 7.76 15.65; H83 -1.44 9.60 17.51; H84 0.57 8.58 18.99; H85 1.11 6.10 18.07"}, "run_times": ["search for the step's paths with the learned potential PET-MAD and D3(BJ) (85 atoms): 2,439 s on 16 vCPUs (AMD EPYC).", "first guesses at the step's saddles with the learned potential PET-MAD and D3(BJ) (85 atoms): 229 s on 16 vCPUs (Intel Xeon).", "searches for saddles and their ends with a learned potential, and not DFT, 3 runs (85 atoms): 18 to 72 s each on one shared H100.", "turning groups about their bonds, with no energies: 3 s on 4 vCPUs (AMD EPYC).", "relaxations with a learned potential, and not DFT, 2 runs (85 atoms): 20 to 33 s each on one shared H100.", "checks of the proposed structures with the learned potential PET-MAD and D3(BJ), 2 runs (85 atoms): 17 to 105 s each on 8 vCPUs (AMD EPYC).", "r²SCAN+rVV10 relaxation in our DFT code, with the learned potential PET-MAD choosing the steps, 9 runs (64 to 85 atoms): 105 to 839 s each on 16 vCPUs (AMD EPYC, Intel Xeon).", "r²SCAN+rVV10 single point in our DFT code, with a search for lower electronic states, 12 runs (64 to 85 atoms): 568 to 1,190 s each on 16 vCPUs (AMD EPYC).", "r²SCAN+rVV10 relaxation of a molecule in our DFT code, with the learned potential PET-MAD choosing the steps (21 atoms): 40 s on 8 vCPUs (AMD EPYC).", "r²SCAN+rVV10 single point of a molecule in our DFT code, with a search for lower electronic states (21 atoms): 50 s on 8 vCPUs (AMD EPYC).", "r²SCAN+rVV10 search for saddles and their ends in our DFT code, with the learned potential PET-MAD choosing the steps (85 atoms): 5,157 s on 16 vCPUs (Intel Xeon).", "search for the lowest product with the learned potential PET-MAD and D3(BJ) (85 atoms): 690 s on 16 vCPUs (AMD EPYC).", "rev-vdW-DF2 single point of a molecule in our DFT code, with a search for lower electronic states (21 atoms): 38 s on 8 vCPUs (AMD EPYC).", "RPBE single point of a molecule in our DFT code, with a search for lower electronic states (21 atoms): 23 s on 8 vCPUs (AMD EPYC).", "rev-vdW-DF2 single point in our DFT code, with a search for lower electronic states (64 atoms): 333 s on 16 vCPUs (AMD EPYC).", "RPBE single point in our DFT code, with a search for lower electronic states (64 atoms): 264 s on 16 vCPUs (AMD EPYC).", "rev-vdW-DF2 single points on 3 structures in our DFT code, with a search for lower electronic states (85 atoms): 931 s on 16 vCPUs (AMD EPYC).", "RPBE single points on 3 structures in our DFT code, with a search for lower electronic states (85 atoms): 1,295 s on 16 vCPUs (AMD EPYC).", "r²SCAN+rVV10 force constants by finite differences in our DFT code, 4 runs (64 to 85 atoms): 492 to 2,614 s each on 16 vCPUs (AMD EPYC, Intel Xeon).", "r²SCAN+rVV10 force constants by finite differences in our DFT code (21 atoms): 321 s on 8 vCPUs (AMD EPYC)."]}